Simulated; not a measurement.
{"formula": "Y12Co6Si", "space_group": "Im-3", "property": "plasma frequency and Fermi velocity", "method": {"name": "r²SCAN", "program": "The DFT code and BoltzTraP2 26.3.1", "known_error": "In our tests on 28 metals, its plasma frequencies missed the measured ones by 13% in the median and were mostly too high, most of all in the magnets Fe and FeSn, at 1.7 and 2.6 times the measured."}, "notes": ["BoltzTraP2 interpolated the bands from 213 irreducible k-points. The sums over the Fermi surface are at 300 K, without spin–orbit coupling. The plasma frequency is Drude's, unscreened. All electrons are taken to have one mean free path λ, which isn't calculated. Correlations that make electrons heavier are left out.", "These are the figures of the magnetic order that is given, and can change much with that order.", "The remaining notes are on the crystal's structure and ground state.", "r²SCAN puts the magnetic metals Cr, Fe and Co too low in energy beside many of their compounds, so one that has been made can seem unstable, most of all where that element is among its competing phases.", "r²SCAN can give a metal moments that are too large, or that the real one lacks, and can choose the wrong order."], "structure": {"cell": {"a": 9.648}, "sites": [["Y", "24g", 0, 0.1926, 0.2995], ["Co", "12e", 0.1116, 0, 0.5], ["Si", "2a", 0, 0, 0]], "relaxed_in": "r²SCAN", "starting_structure": "a calculated one from the Alexandria database"}, "values": {"plasma_frequency_eV": 1.03, "rms_fermi_velocity_1e5_m_per_s": 1.39, "resistivity_times_mean_free_path_1e-16_ohm_m2": 73.0, "spin_polarisation_of_current_percent": 38}, "ground_state": {"method": "r²SCAN", "program": "dft", "energy_above_hull_meV_per_atom": 47, "magnetic_order": "ferrimagnetic"}, "notes_on_the_results": {"notes": ["The mean plasma frequency is 0.85 eV for the majority spin and 0.57 eV for the minority spin, which add in squares. In these sums the two spins have 0.25 and 0.24 states per eV and atom, with root-mean-square velocities of 1.61 and 1.11 × 10⁵ m/s. With one relaxation time, the current's spin polarisation is 38%, in favour of the majority spin."]}, "run_times": {"this_property": ["r²SCAN single point with band energies, 7 runs (19 atoms, 6×6×6 k-mesh, spin-polarised): from 23 s (bands at 18 k-points) to 1.8 min (bands at 320 k-points) on 16 vCPUs (AMD EPYC), summing to 7.8 min.", "BoltzTraP2, band interpolation and Boltzmann transport, 4 runs (19 atoms): from 3 s (22 bands, 18 irreducible k-points) to 6 s (22 bands, 213 irreducible k-points) on 4 vCPUs (AMD EPYC), summing to 18 s.", "Together these used 2.1 vCPU-hours."]}}